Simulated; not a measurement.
{"formula": "GdY15O24", "space_group": "C2", "property": "surface energy and band edges", "of": {"face": "(0 0 1)", "terminations": ["YO3, with 2 Y at 0.16 Å beneath it as cut", "YO2, with O at 0.16 Å, 2 Y at 0.26 Å, O at 0.35 Å, YO2 at 0.53 Å, YO3 at 1.98 Å and GdY at 2.15 Å beneath it as cut"]}, "method": {"name": "r²SCAN on a slab, with HSE06 for the band edges that are marked so", "program": "dft", "known_error": "Magnets with a gap are untested, and on ten faces of other crystals ionisation energies were on average 0.8 eV too low in r²SCAN and 0.4 eV off in HSE06, and up to 1.7 and 1.1 too low."}, "notes": ["The slab was started in the crystal's magnetic order, and no other was tried at the face.", "The band edges are the crystal's own, and leave out the face's states in the gap, which either side may hold.", "The moments are sizes, for each element's outermost atoms, however deep those lie. Each is within a sphere whose radius is about 0.4 of its atom's shortest bond, so a change in that bond at the face changes the value by that alone.", "The cut breaks 15.0 Y–O (2.25 to 2.34 Å) bonds per nm², for the two new faces together.", "The slab's two sides differ, so its energy and stress are their means, and any pair of numbers is in the order of the terminations.", "The slab's atoms weren't shaken in DFT, so any distortion that orders the orbitals at the face may have been missed. In our tests with a U on six faces whose ions have a choice of orbitals, shaking lowered two surface energies, by 12 and 23%.", "The slab is bare and stoichiometric. A learned potential (PET-OMat, with Tb for Gd) chose its cut and starting positions, from which r²SCAN relaxed it, with its middle held. A reconstruction may have been missed.", "The remaining notes are on the crystal's structure and ground state.", "The gap in r²SCAN is typically 20 to 30% too narrow, by our tests.", "r²SCAN can choose the wrong magnetic order, or give one to a crystal that really has none."], "caution": "Some of these results are doubtful; see the notes after them.", "values": {"mean_surface_energy_J_per_m2": 1.34, "ionisation_energy_eV": [5.04, 5.2], "electron_affinity_eV": [0.53, 0.69], "ionisation_energy_hse06_eV": [5.78, 5.94], "electron_affinity_hse06_eV": [0.19, 0.35], "filled_surface_states_above_valence_top_eV": 0.3, "empty_surface_states_below_conduction_bottom_eV": 0.7, "mean_tensile_surface_stress_averaged_over_directions_N_per_m": 0.3, "outer_atoms_move_out_from_slab_middle_A": [{"Y": -0.2, "O": -0.07}, {"O": -0.07, "Y": -0.2}], "moment_within_spheres_of_topmost_atoms_μB": [{"Gd": 6.85}, {"Gd": 6.83}], "their_moment_within_spheres_in_the_crystal_μB": [{"Gd": 6.85}, {"Gd": 6.85}]}, "structure": {"cell": {"a": 15.011, "b": 10.625, "c": 10.62, "beta": 134.96}, "sites": [["Gd", "2a", 0, -0.0004, 0], ["Y", "2a", 0, 0.5005, 0], ["Y", "2b", 0, 0.4352, 0.5], ["Y", "2b", 0, 0.9353, 0.5], ["Y", "4c", 0.0329, 0.2183, 0.7827], ["Y", "4c", 0.0325, 0.7172, 0.283], ["Y", "4c", 0.2494, 0.2171, 0.7489], ["Y", "4c", 0.2494, 0.4675, 0.5315], ["Y", "4c", 0.2498, 0.4679, 0.0327], ["Y", "4c", 0.2496, 0.7183, 0.7494], ["O", "4c", 0.1091, 0.0878, 0.7074], ["O", "4c", 0.1093, 0.3479, 0.0111], ["O", "4c", 0.1092, 0.5879, 0.5111], ["O", "4c", 0.1108, 0.8459, 0.2106], ["O", "4c", 0.1194, 0.3164, 0.4789], ["O", "4c", 0.1202, 0.6197, 0.9797], ["O", "4c", 0.12, 0.8165, 0.7607], ["O", "4c", 0.1213, 0.1201, 0.264], ["O", "4c", 0.1521, 0.3586, 0.7819], ["O", "4c", 0.1514, 0.5764, 0.2813], ["O", "4c", 0.1515, 0.8585, 0.5218], ["O", "4c", 0.1532, 0.0789, 0.0223]], "relaxed_in": "r²SCAN", "starting_structure": "a guess, made by putting other elements into another crystal's structure, and relaxing or resizing it with learned potentials", "slab": {"atoms": 120, "thickness_A": 22.5, "surface_cell": {"a": 9.2, "b": 9.2, "gamma": 109.4}}}, "ground_state": {"method": "r²SCAN", "program": "dft", "energy_above_hull_meV_per_atom": 0, "magnetic_order": "ferromagnetic", "kind_of_order_is_decided_in_this_method": false}, "notes_on_the_results": {"notes": ["The lowest of the face's empty states lies only 1.22 eV under the lower of the two vacuum levels. If it's on that side, it may reach well outside the face.", "Another cut of this face gives 1.33 J/m², as the mean of its two sides.", "The remaining notes are on the crystal's structure and ground state.", "The magnetic order is undecided, since the lowest states are too close to rank with confidence. The spins lie 9.2 Å or more apart and hardly couple, so they would be paramagnetic at all but the lowest temperatures."]}, "run_times": {"this_property": ["The learned potential PET-OMat, first guess at the structure, which DFT may not use (40 atoms): 9 s on 4 vCPUs (AMD EPYC).", "The learned potential PET-OMat, screening and relaxations of candidate slabs, 4 runs: from 66 s (at most 96 atoms, 1 face) to 5.2 min (at most 96 atoms, 7 faces) on 16 vCPUs, summing to 12 min.", "r²SCAN single point, 23 runs (spin-polarised): from 37 s (40 atoms, 32 k-points) to 8.1 min (240 atoms, 4 k-points, cell with vacuum) on 16 vCPUs (AMD EPYC), summing to 58 min.", "r²SCAN relaxation in a fixed cell, 9 runs (4 k-points, spin-polarised, cell with vacuum): from 77 s (80 atoms, 4 steps) to 3.3 min (160 atoms, 4 steps) on 16 vCPUs (AMD EPYC), summing to 18 min.", "r²SCAN relaxation in a fixed cell (240 atoms, 4 k-points, spin-polarised, cell with vacuum, 5 steps): 6.7 min on 32 vCPUs (AMD EPYC).", "r²SCAN single point with band energies, 7 runs (spin-polarised): from 15 s (40 atoms, 2×2×2 k-mesh, bands at 1 k-point) to 26 min (240 atoms, 4 k-points, bands at 14 k-points, cell with vacuum) on 16 vCPUs, summing to 51 min.", "HSE06 single point with band energies (40 atoms, 2×2×2 k-mesh, bands at 3 k-points, spin-polarised): 2.0 min on 16 vCPUs (AMD EPYC).", "HSE06 single point, 5 runs (spin-polarised, cell with vacuum): from 3.2 min (80 atoms, 4 k-points) to 5.3 min (160 atoms, 1 k-point) on 16 vCPUs (AMD EPYC), summing to 22 min.", "Together these used 47 vCPU-hours.", "These runs were for 5 cuts of its faces together."]}}